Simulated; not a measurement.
{"formula": "Y2IrGa", "space_group": "P4/mmm", "property": "Mössbauer parameters", "of": {"nucleus": "193Ir"}, "method": {"name": "r²SCAN", "program": "dft", "known_error": "These runs use's own PAW data, which differ from the ground state's."}, "notes": ["Spin–orbit coupling is left out, which can move the gradients at and beside Ir. In our tests it moved some heavy elements' by next to nothing, and Bi's in Bi₂Se₃ by over half."], "values": {"sites": {"Ir": {"isomer_shift_mm_per_s": 1.3, "quadrupole_splitting_mm_per_s": 0.91, "Vzz_1e21_V_per_m2": 5.89, "asymmetry": 0, "Vzz_axis": "along c"}}}, "structure": {"cell": {"a": 4.894, "c": 3.534}, "sites": [["Y", "2e", 0, 0.5, 0.5], ["Ir", "1a", 0, 0, 0], ["Ga", "1c", 0.5, 0.5, 0]], "relaxed_in": "r²SCAN", "starting_structure": "a calculated one from the Alexandria database"}, "ground_state": {"method": "r²SCAN", "program": "dft", "energy_above_hull_meV_per_atom": 108, "magnetic_order": "none"}, "notes_on_the_results": {"notes": ["The parameters are for atoms at rest. Velocities are for the γ ray of 73 keV. The splitting has the sign of eQVzz, for the ground level's tabulated quadrupole moment Q of +751 mb (Stone, IAEA, INDC(NDS)-0833, 2021).", "By Löwdin's projections in the DFT code, Ir's d orbitals hold 8.11 electrons, and dxy + dx²−y² − (dxz + dyz)/2 − dz² is −0.02, with z along the axis of Vzz. These counts move charge from anions to cations, so they compare only between sites with like neighbours, and to about 0.03 electron. A positive imbalance makes Vzz more positive, but uneven p orbitals, which aren't counted, often outweigh it.", "The isomer shift is against Ir metal, from the density at the nucleus by a straight line that is fitted to the measured shifts of 7 sites. So few sites make the known error itself unsure, and five of them are complex ions, which we calculated in salts of our own choice.", "The remaining notes are on the crystal's structure and ground state.", "Another structure of this formula, one from Alexandria in space group P2_1/m, lies 72 meV per atom below the crystal."]}, "run_times": {"this_property": ["r²SCAN single point with electric field gradients (4 atoms, 11,264 k-points): 1.7 min on 4 vCPUs (Intel Xeon).", "r²SCAN single point with electric field gradients on a coarser k-mesh as a check (4 atoms, 4,608 k-points): 78 s on 4 vCPUs (Intel Xeon).", "r²SCAN single point (4 atoms, 2,560 k-points): 29 s on 4 vCPUs (Intel Xeon).", "Together these used 14 vCPU-minutes."]}}